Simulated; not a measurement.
{"material": "amorphous Ta₅₇La₄₃ oxide", "family": "optical oxide films and glasses", "design": {"base": "Ta", "second": "La", "second_percent": 43, "third": null, "third_percent": 0, "fourth": null, "fourth_percent": 0}, "nominal_atomic_percent": {"La": 14.01, "O": 67.43, "Ta": 18.57}, "method": "One cell of this glass, which learned potentials quenched from the melt and DFT then relaxed. One cell's values scatter about the glass's. Springs kept the hot anions from pairing. So fast a quench leaves more disorder than a real glass has, and the composition may really crystallise or unmix. VASP then calculated the cells in r²SCAN+rVV10 at one k-point, without spin. A cell counts as relaxed if no force is over 0.15 eV/Å. A learned potential proposes how the ions follow a strain or a field, and directions in which it slides are pinned. That can leave one cell's modulus a fifth too high. The moduli are Voigt's averages, an upper bound. Neighbours are counted within 1.32 times the cation's usual distance to its three nearest anions, and their means are over the cations. The mean bond length averages each kind of bond's median. The formation energy is from the elements' crystals and molecules, whose runs had their own cutoff and k-meshes, with no correction. The electrons' responses are plain r²SCAN's. The spectrum is of independent electrons on a finer mesh, with the empty bands raised by HSE06's shift. Tauc's line is fitted where α is 30,000 to 200,000 per cm, and no gap is given where it ends well below the cells' lowest transitions. The index is at 633 nm, from ε∞ in a finite field, with that spectrum's dispersion.", "check_against_measurements": {"summary": "Against measurements on dense films and bulk glasses of oxides and oxynitrides, this method's mean error, and its root-mean-square error in a change, were: density 1% low and 5% (45 cases); Young's modulus 18% low and 21% (29 cases); index 1% high and 3% (34 cases); dielectric constant κ 3% low and 37% (76 cases); Tauc gap 13% low and 23% (31 cases, and 1 with no value). Over amorphous materials of all sorts, they were 1% high and 2% for 50 bond lengths, and 1% high and 13% for 53 coordination numbers. No formation energy or thermal conductivity was compared.", "properties": {"density": {"bar": "met", "least_change_taken_as_resolved": "12%"}, "Young's modulus": {"bar": "missed, with an error in a change of 21% (23% among films), against a bar of 11% and 64% for predicting no change", "least_change_taken_as_resolved": "26%"}, "refractive index": {"bar": "missed, with an error in a change of 4.1% among films, against a bar of 3.5% and 19% for predicting no change", "least_change_taken_as_resolved": "7%"}, "dielectric constant κ": {"bar": "missed, with an error in a change of 37% (45% among films), against a bar of 15% and 90% for predicting no change", "least_change_taken_as_resolved": "57%"}, "Tauc gap": {"bar": "missed, with an error in a change of 23%, against a bar of 9% and 39% for predicting no change", "least_change_taken_as_resolved": "26%"}, "mean bond length": {"bar": "missed, with an error in a change of 2.7% among films, against a bar of 2% and 22% for predicting no change", "least_change_taken_as_resolved": "4%"}, "mean coordination number": {"bar": "missed, with an error in a change of 13% (15% among films), against a bar of 10% and 69% for predicting no change", "least_change_taken_as_resolved": "17%"}}}, "known_limit": "In the comparison with measurements, five of nine films with much La or Zr had a calculated κ of 1.6 to 1.8 times the measured one, though two of LaLuO₃ had a third too little. So a rise in κ that comes from adding either may not be real.", "atoms_in_the_cell": {"La": 14, "O": 66, "Ta": 18}, "density_g_per_cm3": 7.224, "youngs_modulus_gpa": 78.986, "mean_coordination": 6.656, "mean_bond_length_angstrom": 2.248, "formation_energy_ev_per_atom": -3.405, "static_dielectric_constant": 22.254, "refractive_index": 2.054, "tauc_gap_ev": 5.123, "bulk_modulus_gpa": 74.483, "shear_modulus_gpa": 29.845, "electronic_dielectric_constant": 4.074, "hse06_gap_between_levels_at_gamma_ev": 4.987, "failures": [], "structure_from_the_learned_potential": {"cubic_cell_side_angstrom": 11.382, "positions_angstrom": {"La": [[5.615, 6.425, 9.494], [8.471, 4.365, 4.102], [6.089, 10.17, 0.383], [4.716, 2.313, 4.983], [9.975, 9.533, 1.426], [8.65, 7.82, 6.23], [4.353, 6.016, 2.791], [2.585, 0.784, 1.026], [0.244, 6.095, 1.922], [3.14, 11.372, 7.856], [8.163, 0.139, 3.772], [9.402, 1.034, 10.232], [0.786, 1.434, 4.752], [2.286, 7.463, 7.423]], "O": [[1.157, 5.844, 6.331], [7.507, 5.946, 5.519], [1.527, 8.724, 11.204], [10.842, 8.751, 6.501], [5.018, 7.389, 4.911], [6.885, 6.098, 2.721], [9.269, 7.117, 1.533], [9.297, 4.12, 1.906], [9.417, 11.323, 6.482], [5.284, 2.399, 7.321], [4.878, 1.539, 0.171], [10.437, 5.092, 8.221], [8.286, 3.257, 6.794], [10.432, 10.38, 8.963], [9.645, 2.111, 3.823], [3.062, 0.452, 5.514], [6.495, 4.975, 7.713], [2.093, 10.935, 3.066], [7.41, 2.765, 0.585], [10.208, 2.779, 0.084], [0.941, 6.868, 9.265], [7.48, 1.179, 8.478], [2.314, 3.181, 5.011], [6.933, 0.997, 5.561], [5.683, 3.493, 9.774], [4.271, 1.618, 2.784], [4.872, 3.939, 1.446], [5.613, 10.653, 7.279], [8.022, 9.694, 8.033], [10.534, 2.006, 8.516], [4.213, 6.131, 7.406], [3.909, 5.345, 10.584], [6.719, 2.771, 3.404], [2.281, 11.21, 10.097], [2.555, 2.83, 11.156], [9.45, 0.649, 1.639], [6.225, 7.788, 7.09], [2.132, 5.639, 3.6], [10.29, 7.125, 4.562], [1.361, 9.692, 8.174], [8.435, 3.531, 9.522], [5.249, 7.519, 0.822], [6.651, 0.34, 1.974], [4.993, 4.684, 4.899], [3.889, 8.082, 9.753], [10.315, 5.429, 11.054], [8.392, 10.4, 10.866], [3.807, 9.851, 0.82], [7.439, 5.627, 11.321], [0.286, 8.32, 2.532], [3.584, 9.374, 6.554], [11.312, 11.069, 11.352], [11.142, 3.345, 6.023], [11.101, 4.587, 3.699], [0.931, 0.67, 7.176], [0.674, 1.965, 2.307], [7.471, 9.01, 1.806], [7.214, 9.731, 5.43], [9.087, 7.304, 8.557], [10.308, 8.301, 10.538], [4.649, 9.877, 4.221], [1.907, 8.418, 4.724], [9.894, 9.84, 3.798], [0.651, 10.498, 5.242], [2.635, 6.811, 1.321], [7.229, 8.145, 10.492]], "Ta": [[5.86, 2.071, 1.829], [10.592, 6.474, 9.543], [7.401, 11.348, 7.033], [4.215, 3.591, 11.077], [8.594, 4.091, 11.376], [8.693, 8.971, 9.622], [7.433, 7.135, 1.313], [10.03, 3.412, 7.506], [5.627, 5.95, 6.123], [10.264, 2.288, 1.999], [0.842, 10.026, 10.084], [2.801, 10.151, 4.557], [1.188, 4.71, 4.902], [5.425, 9.106, 5.906], [3.396, 8.12, 0.192], [11.324, 8.66, 4.39], [6.711, 3.147, 8.215], [11.119, 10.601, 7.095]]}}, "structure_relaxed_by_dft": {"cubic_cell_side_angstrom": 11.288, "positions_angstrom": {"La": [[5.709, 6.396, 9.429], [8.221, 4.151, 4.21], [6.032, 9.991, 0.315], [4.604, 2.317, 4.915], [9.913, 9.463, 1.45], [8.597, 7.892, 6.108], [4.286, 6.083, 2.875], [2.465, 0.848, 0.968], [0.3, 5.981, 1.831], [3.196, 0.06, 7.77], [7.978, 0.041, 3.634], [9.384, 1.082, 10.231], [0.652, 1.519, 4.817], [2.373, 7.338, 7.442]], "O": [[1.27, 5.728, 6.366], [7.585, 5.95, 5.528], [1.601, 8.622, 10.982], [10.87, 8.504, 6.377], [4.956, 7.327, 4.934], [6.821, 6.121, 2.808], [9.237, 7.086, 1.539], [8.947, 4.061, 1.974], [9.365, 11.14, 6.393], [5.123, 2.324, 7.341], [4.638, 1.767, 0.073], [10.313, 5.091, 8.159], [8.058, 3.134, 6.74], [10.337, 10.299, 8.843], [9.483, 1.958, 3.917], [3.007, 0.515, 5.396], [6.554, 4.937, 7.677], [2.206, 10.695, 2.851], [7.273, 2.676, 0.45], [10.159, 2.828, 0.222], [1.035, 6.666, 9.274], [7.367, 1.177, 8.473], [2.148, 3.249, 5.073], [6.838, 1.006, 5.467], [5.476, 3.704, 9.7], [4.124, 1.682, 2.709], [4.835, 4.053, 1.485], [5.573, 10.607, 7.219], [7.91, 9.645, 7.96], [10.446, 2.001, 8.387], [4.252, 5.972, 7.389], [3.843, 5.639, 10.669], [6.597, 2.678, 3.329], [2.246, 11.201, 9.928], [2.337, 3.161, 0.035], [9.35, 0.685, 1.69], [6.226, 7.735, 7.054], [2.077, 5.529, 3.55], [10.839, 6.548, 4.362], [1.341, 9.561, 8.078], [8.373, 3.506, 9.416], [5.289, 7.513, 0.85], [6.436, 0.34, 1.858], [5.151, 4.624, 4.856], [3.998, 8.067, 9.545], [10.172, 5.389, 10.976], [8.364, 10.366, 10.791], [3.795, 9.714, 0.662], [7.341, 5.588, 0.016], [0.364, 8.271, 2.421], [3.532, 9.344, 6.496], [11.258, 11.003, 11.281], [10.756, 3.545, 5.893], [11.137, 4.009, 3.284], [0.91, 0.623, 7.082], [0.646, 1.654, 2.37], [7.449, 9.004, 1.872], [7.156, 9.693, 5.389], [9.095, 7.326, 8.446], [10.347, 8.3, 10.438], [4.681, 9.836, 4.192], [2.042, 8.296, 4.591], [9.721, 9.338, 3.915], [0.679, 10.343, 5.091], [2.597, 6.82, 1.381], [7.283, 8.079, 10.447]], "Ta": [[5.722, 2.092, 1.721], [10.55, 6.435, 9.482], [7.385, 0.027, 6.952], [4.031, 3.806, 11.079], [8.496, 4.064, 0.065], [8.696, 8.963, 9.514], [7.378, 7.11, 1.378], [9.774, 3.428, 7.512], [5.674, 5.915, 6.125], [10.222, 2.349, 2.148], [0.825, 9.948, 9.969], [2.795, 10.099, 4.446], [0.983, 4.743, 4.845], [5.365, 9.073, 5.886], [3.414, 7.948, 0.086], [0.092, 8.373, 4.294], [6.556, 3.104, 8.234], [11.098, 10.397, 6.953]]}}, "run_times": ["melt and quench on the learned potential PET-MAD-S 1.6 (with VASP's single points, to correct its pressure), 4 runs (98 atoms): 5,837 to 9,389 s each on 4 vCPUs (AMD EPYC).", "r²SCAN+rVV10 relaxation in VASP, 6 runs (98 to 99 atoms): 537 to 20,572 s each on 16 vCPUs (AMD EPYC, Intel Xeon).", "r²SCAN response to a field in VASP, 4 runs (98 to 99 atoms): 2,999 to 4,716 s each on 16 vCPUs (AMD EPYC).", "r²SCAN+rVV10 force constants in VASP, 4 runs (98 to 99 atoms): 919 to 1,172 s each on 16 vCPUs (AMD EPYC, Intel Xeon).", "r²SCAN+rVV10 elastic constants in VASP, 6 runs (98 to 99 atoms): 1,387 to 2,446 s each on 16 vCPUs (AMD EPYC, Intel Xeon).", "HSE06 levels in VASP, 4 runs (98 to 99 atoms): 301 to 436 s each on 16 vCPUs (AMD EPYC).", "r²SCAN optical spectrum in VASP, 4 runs (98 to 99 atoms): 917 to 1,857 s each on 16 vCPUs (AMD EPYC, Intel Xeon).", "melt and quench on the learned potential PET-MAD-S 1.6, 2 runs (98 to 99 atoms): 5,279 to 5,441 s each on 4 vCPUs (Intel Xeon)."]}